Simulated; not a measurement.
{"material": "amorphous Al₅₇Ta₃₄Si₉ oxide", "family": "amorphous high-κ oxides", "design": {"base": "Al", "second": "Si", "second_percent": 9, "third": "Ta", "third_percent": 34, "fourth": null, "fourth_percent": 0, "nitrogen": 0}, "nominal_atomic_percent": {"Al": 19.76, "O": 65.34, "Si": 3.12, "Ta": 11.79}, "method": "One cell of this glass, which learned potentials quenched from the melt and DFT then relaxed. One cell's values scatter about the glass's. Springs kept the hot anions from pairing. So fast a quench leaves more disorder than a real glass has, and the composition may really crystallise or unmix. VASP then calculated the cells in r²SCAN+rVV10 at one k-point, without spin. A cell counts as relaxed if no force is over 0.15 eV/Å. A learned potential proposes how the ions follow a strain or a field, and directions in which it slides are pinned. That can leave one cell's modulus a fifth too high. The moduli are Voigt's averages, an upper bound. Neighbours are counted within 1.32 times the cation's usual distance to its three nearest anions, and their means are over the cations. The mean bond length averages each kind of bond's median. The formation energy is from the elements' crystals and molecules, whose runs had their own cutoff and k-meshes, with no correction. The electrons' responses are plain r²SCAN's. The spectrum is of independent electrons on a finer mesh, with the empty bands raised by HSE06's shift. Tauc's line is fitted where α is 30,000 to 200,000 per cm, and no gap is given where it ends well below the cells' lowest transitions. The index is at 633 nm, from ε∞ in a finite field, with that spectrum's dispersion.", "check_against_measurements": {"summary": "Against measurements on dense films and bulk glasses of oxides and oxynitrides, this method's mean error, and its root-mean-square error in a change, were: density 1% low and 5% (45 cases); Young's modulus 18% low and 21% (29 cases); index 1% high and 3% (34 cases); dielectric constant κ 3% low and 37% (76 cases); Tauc gap 13% low and 23% (31 cases, and 1 with no value). Over amorphous materials of all sorts, they were 1% high and 2% for 50 bond lengths, and 1% high and 13% for 53 coordination numbers. No formation energy or thermal conductivity was compared.", "properties": {"density": {"bar": "met", "least_change_taken_as_resolved": "12%"}, "Young's modulus": {"bar": "missed, with an error in a change of 21% (23% among films), against a bar of 11% and 64% for predicting no change", "least_change_taken_as_resolved": "26%"}, "refractive index": {"bar": "missed, with an error in a change of 4.1% among films, against a bar of 3.5% and 19% for predicting no change", "least_change_taken_as_resolved": "7%"}, "dielectric constant κ": {"bar": "missed, with an error in a change of 37% (45% among films), against a bar of 15% and 90% for predicting no change", "least_change_taken_as_resolved": "57%"}, "Tauc gap": {"bar": "missed, with an error in a change of 23%, against a bar of 9% and 39% for predicting no change", "least_change_taken_as_resolved": "26%"}, "mean bond length": {"bar": "missed, with an error in a change of 2.7% among films, against a bar of 2% and 22% for predicting no change", "least_change_taken_as_resolved": "4%"}, "mean coordination number": {"bar": "missed, with an error in a change of 13% (15% among films), against a bar of 10% and 69% for predicting no change", "least_change_taken_as_resolved": "17%"}}}, "atoms_in_the_cell": {"Al": 20, "O": 66, "Si": 3, "Ta": 12}, "density_g_per_cm3": 5.047, "youngs_modulus_gpa": 110.804, "mean_coordination": 4.829, "mean_bond_length_angstrom": 1.858, "formation_energy_ev_per_atom": -3.108, "static_dielectric_constant": 9.02, "refractive_index": 1.801, "tauc_gap_ev": 5.24, "bulk_modulus_gpa": 82.694, "shear_modulus_gpa": 43.395, "electronic_dielectric_constant": 3.159, "hse06_gap_between_levels_at_gamma_ev": 4.79, "failures": [], "structure_from_the_learned_potential": {"cubic_cell_side_angstrom": 10.849, "positions_angstrom": {"Al": [[2.792, 1.07, 0.897], [1.329, 4.928, 0.45], [2.195, 4.702, 5.587], [9.081, 1.311, 1.919], [7.159, 4.371, 6.0], [5.239, 0.54, 6.978], [5.255, 9.618, 4.827], [9.633, 2.853, 5.21], [3.982, 3.001, 3.62], [4.265, 3.374, 6.955], [0.325, 1.97, 10.276], [8.878, 3.198, 10.722], [0.923, 7.032, 6.067], [6.249, 2.558, 1.363], [2.766, 1.109, 8.897], [8.856, 9.462, 0.401], [9.4, 8.926, 5.774], [8.17, 10.183, 8.2], [4.728, 7.714, 10.178], [6.522, 1.88, 4.453]], "O": [[9.633, 1.51, 0.172], [9.987, 6.623, 2.909], [1.231, 5.547, 6.882], [4.068, 10.619, 9.296], [10.365, 3.727, 3.875], [6.029, 4.139, 7.337], [4.372, 7.918, 8.52], [3.44, 2.262, 10.361], [1.857, 4.372, 9.592], [10.738, 1.488, 2.612], [1.525, 7.863, 2.562], [0.005, 9.767, 6.255], [2.044, 10.771, 7.668], [1.944, 8.616, 9.276], [9.827, 8.184, 8.93], [10.685, 1.442, 5.446], [3.226, 4.791, 0.583], [10.245, 5.663, 8.462], [1.2, 5.132, 2.247], [8.37, 5.483, 6.481], [4.489, 7.147, 2.912], [2.441, 3.529, 6.929], [7.821, 2.892, 5.305], [1.06, 1.997, 8.448], [7.986, 2.676, 1.465], [4.207, 1.747, 7.719], [4.37, 9.922, 6.529], [5.671, 9.008, 0.016], [5.568, 2.274, 2.96], [3.212, 10.244, 1.336], [10.196, 3.505, 6.743], [4.347, 4.251, 8.908], [6.513, 5.272, 4.672], [2.805, 2.087, 2.364], [6.525, 0.12, 8.141], [8.824, 9.363, 4.24], [2.265, 3.516, 4.236], [5.533, 7.892, 5.328], [7.484, 3.363, 9.63], [3.799, 5.475, 5.728], [8.503, 7.757, 0.654], [1.33, 6.218, 4.539], [0.622, 6.491, 0.112], [1.599, 0.746, 10.493], [5.516, 6.176, 10.434], [10.082, 7.347, 6.116], [2.219, 8.097, 6.462], [5.642, 4.01, 0.535], [6.007, 0.448, 5.392], [4.842, 2.862, 5.261], [6.73, 6.027, 2.048], [8.209, 8.802, 7.095], [4.399, 4.687, 3.004], [3.709, 9.434, 3.903], [0.844, 3.213, 0.83], [5.858, 1.117, 0.391], [8.467, 10.401, 1.813], [9.037, 4.899, 0.603], [6.339, 9.682, 3.382], [10.267, 3.404, 9.557], [7.872, 10.068, 9.938], [3.702, 7.393, 0.743], [10.615, 9.426, 0.387], [9.487, 0.464, 7.965], [7.411, 6.143, 8.806], [7.974, 1.021, 3.59]], "Si": [[0.763, 6.476, 3.041], [7.823, 10.236, 3.356], [3.339, 3.854, 10.087]], "Ta": [[4.84, 5.712, 1.452], [3.119, 9.063, 7.71], [5.841, 10.622, 10.016], [8.551, 6.261, 1.675], [6.284, 4.693, 9.28], [0.922, 3.022, 2.806], [0.232, 0.576, 7.017], [8.929, 6.704, 7.736], [0.549, 4.036, 8.01], [5.021, 6.298, 4.594], [3.234, 8.672, 2.309], [0.389, 8.119, 10.106]]}}, "structure_relaxed_by_dft": {"cubic_cell_side_angstrom": 10.821, "positions_angstrom": {"Al": [[2.797, 1.066, 0.895], [1.319, 4.902, 0.461], [2.167, 4.697, 5.583], [9.055, 1.296, 1.907], [7.157, 4.36, 5.992], [5.22, 0.574, 6.939], [5.242, 9.583, 4.823], [9.606, 2.839, 5.189], [3.965, 2.995, 3.619], [4.235, 3.4, 6.94], [0.319, 1.949, 10.241], [8.851, 3.184, 10.694], [0.923, 7.029, 6.063], [6.235, 2.559, 1.358], [2.765, 1.099, 8.876], [8.842, 9.437, 0.383], [9.385, 8.918, 5.755], [8.137, 10.196, 8.154], [4.728, 7.708, 10.15], [6.501, 1.879, 4.439]], "O": [[9.598, 1.484, 0.157], [9.955, 6.61, 2.928], [1.236, 5.556, 6.897], [4.058, 10.575, 9.258], [10.319, 3.729, 3.855], [6.015, 4.128, 7.316], [4.396, 7.897, 8.485], [3.444, 2.251, 10.346], [1.848, 4.348, 9.578], [10.709, 1.462, 2.597], [1.517, 7.831, 2.566], [0.026, 9.749, 6.232], [2.042, 10.743, 7.641], [1.958, 8.588, 9.257], [9.825, 8.17, 8.89], [10.666, 1.432, 5.378], [3.21, 4.78, 0.593], [10.21, 5.651, 8.455], [1.2, 5.103, 2.256], [8.372, 5.464, 6.459], [4.46, 7.138, 2.926], [2.397, 3.51, 6.919], [7.798, 2.876, 5.298], [1.057, 1.987, 8.432], [7.969, 2.672, 1.462], [4.18, 1.761, 7.706], [4.372, 9.912, 6.505], [5.683, 8.985, 0.024], [5.554, 2.287, 2.953], [3.221, 10.221, 1.325], [10.18, 3.475, 6.719], [4.32, 4.249, 8.872], [6.513, 5.253, 4.656], [2.808, 2.087, 2.36], [6.501, 0.153, 8.106], [8.802, 9.337, 4.217], [2.253, 3.5, 4.245], [5.501, 7.853, 5.326], [7.468, 3.347, 9.59], [3.808, 5.399, 5.763], [8.494, 7.731, 0.628], [1.332, 6.181, 4.549], [0.603, 6.455, 0.126], [1.606, 0.739, 10.461], [5.484, 6.155, 10.398], [10.055, 7.334, 6.095], [2.238, 8.075, 6.426], [5.612, 3.997, 0.527], [6.01, 0.438, 5.365], [4.825, 2.829, 5.257], [6.696, 6.025, 2.046], [8.186, 8.805, 7.07], [4.37, 4.693, 3.026], [3.685, 9.431, 3.914], [0.828, 3.188, 0.83], [5.847, 1.122, 0.396], [8.429, 10.367, 1.791], [9.004, 4.88, 0.607], [6.309, 9.631, 3.362], [10.236, 3.393, 9.537], [7.859, 10.044, 9.889], [3.707, 7.382, 0.747], [10.6, 9.404, 0.394], [9.455, 0.497, 7.91], [7.381, 6.142, 8.782], [7.944, 1.018, 3.567]], "Si": [[0.756, 6.449, 3.049], [7.792, 10.202, 3.333], [3.336, 3.842, 10.07]], "Ta": [[4.823, 5.713, 1.449], [3.127, 9.043, 7.69], [5.84, 10.601, 9.986], [8.531, 6.248, 1.679], [6.263, 4.678, 9.249], [0.918, 3.001, 2.806], [0.24, 0.601, 6.977], [8.901, 6.703, 7.717], [0.548, 4.032, 8.0], [4.997, 6.248, 4.597], [3.227, 8.656, 2.323], [0.399, 8.087, 10.09]]}}, "run_times": ["melt and quench on the learned potential PET-MAD-S 1.6 (with VASP's single points, to correct its pressure), 6 runs (98 to 101 atoms): 2,569 to 6,510 s each on 4 vCPUs (AMD EPYC, Intel Xeon).", "r²SCAN+rVV10 relaxation in VASP, 6 runs (98 to 101 atoms): 273 to 1,288 s each on 16 vCPUs (AMD EPYC, Intel Xeon).", "r²SCAN response to a field in VASP, 4 runs (101 atoms): 1,199 to 2,169 s each on 16 vCPUs (AMD EPYC, Intel Xeon).", "r²SCAN+rVV10 force constants in VASP, 4 runs (101 atoms): 598 to 895 s each on 16 vCPUs (AMD EPYC, Intel Xeon).", "r²SCAN+rVV10 elastic constants in VASP, 6 runs (98 to 101 atoms): 575 to 1,509 s each on 16 vCPUs (AMD EPYC, Intel Xeon).", "HSE06 levels in VASP, 4 runs (101 atoms): 143 to 215 s each on 16 vCPUs (AMD EPYC, Intel Xeon).", "r²SCAN optical spectrum in VASP, 4 runs (101 atoms): 482 to 612 s each on 16 vCPUs (AMD EPYC, Intel Xeon)."]}